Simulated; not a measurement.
{"material": "CuPd(110) on Mg-ended KMgF₃(001) (cubic perovskite structure)", "family": "metal films on oxides and halides", "design": {"metal": "CuPd(110)", "substrate": "KMgF3(001):Mg"}, "interface": "CuPd(110) on Mg-ended KMgF₃(001) (cubic perovskite structure)", "metal_structure": "caesium chloride", "model": "A clean film on a clean face, at 0 K. It is strained to a common cell with at least six of its atoms to a layer, and never to a smaller one or a multiple of that, even where the two lattices match, so it usually meets the face at many different sites. The work of adhesion is the work to part them, or twice the metal's surface energy if that is less. The contact angle follows from it by the Young–Dupré equation.", "method": "r²SCAN+rVV10 with PAW at 450 eV, in the DFT code. The learned potential PET-MAD searched for the face's reconstruction and the film's placing, and DFT relaxed the lowest that it found, with the ceramic's lower half held and the film's outer layers rigid. There is no dipole correction. Each material's crystal and surface energy, and an insulator's band edges, were calculated once beforehand, and aren't among this design's timed runs.", "check_against_measurements": {"summary": "The work of adhesion was compared with published wetting, mostly read at second hand (Harding 1970, Ogino 1973, Li 1992, Gladkikh 2015, and others). Nearly all is of liquid drops, whose works were divided by 0.78, the median ratio of the liquids' measured tensions to the calculated surface energies. On 46 pairs, changes were 0.73 J/m² off, against 0.84 for predicting none, but changes of substrate alone were no better than predicting none, and Fe, Co and Ni on silica came out about 1 J/m² too low. So the least change is supported only for a change of metal. A single contact angle, fitted to all pairs, does better, at 0.60. Pairs that reacted in the laboratory were left out, though some are allowed here, such as Ti on MgO. The angle was not scored, and the height and the barrier are unchecked. Three pairs that were found later, on Y₂O₃ and BaTiO₃, were missed by 0.4 to 0.6 J/m², and leave those figures nearly as they are. Only 16 of the listed crystals were compared, so the rest are unchecked, as are films of Sb, Bi and compounds.", "properties": {"work of adhesion": {"bar": "missed, with an error in a change of 0.73 J/m² where at most 0.45 was allowed, and 73% of signs right where 80% were needed", "least_change_taken_as_resolved": "0.8 J/m²"}}, "failed": {"a work of adhesion's change between two substrates": "an error in a change of 0.68 J/m², against a bar of 0.45 and 0.60 for predicting no change"}}, "known_limit": "The work to part is the strained film's, while the metal's surface energy is the unstrained one. The contact angle, the cap on the work of adhesion and any interface energy therefore mix the two, and may be biased where the strain changes the film's area by over 5%, as it does in this cell. The size of that bias wasn't calculated.", "warnings": ["This face's ending names its highest atoms, or an ionic crystal's highest cation, which needn't make up its whole outer plane.", "The film is perfectly ordered, and none of its elements is let gather at a face. Its contact angle is only formal."], "work_of_adhesion_J_per_m2": 0.6, "work_to_part_J_per_m2": 0.6, "work_to_part_before_sides_relax_J_per_m2": 0.64, "work_to_part_by_PET_MAD_J_per_m2": 0.33, "given_back_as_sides_relax_J_per_m2": {"film": 0.02, "ceramic": 0.02}, "contact_angle_degrees": 134, "metal_surface_energy_J_per_m2": 1.95, "ceramic_surface_energy_mean_of_both_faces_J_per_m2": 0.71, "first_layer_above_highest_ceramic_atom_angstrom": 2.56, "first_layer_to_nearest_ceramic_atom": {"Cu–K": {"least_angstrom": 4.87, "mean_angstrom": 4.89, "film_atoms": 4, "film_atoms_near_the_least": 4, "near_means_within_angstrom": 0.35}, "Cu–F": {"least_angstrom": 2.44, "mean_angstrom": 2.72, "film_atoms": 4, "film_atoms_near_the_least": 2, "near_means_within_angstrom": 0.35}, "Cu–Mg": {"least_angstrom": 3.1, "mean_angstrom": 3.17, "film_atoms": 4, "film_atoms_near_the_least": 4, "near_means_within_angstrom": 0.35}, "Pd–K": {"least_angstrom": 4.7, "mean_angstrom": 4.97, "film_atoms": 4, "film_atoms_near_the_least": 2, "near_means_within_angstrom": 0.35}, "Pd–F": {"least_angstrom": 3.09, "mean_angstrom": 3.17, "film_atoms": 4, "film_atoms_near_the_least": 4, "near_means_within_angstrom": 0.35}, "Pd–Mg": {"least_angstrom": 2.88, "mean_angstrom": 3.19, "film_atoms": 4, "film_atoms_near_the_least": 2, "near_means_within_angstrom": 0.35}}, "in_the_top_angstrom_of_a_cell_of_the_bare_face": "2 F and 1 Mg", "area_angstrom2": 47.1, "film_principal_strains": [0.0019, -0.0554], "angle_as_laid_between_film_shortest_in_plane_bond_and_face_shortest_repeat_degrees": 11.3, "k_mesh": [5, 3, 1], "electron_barrier_with_HSE06_edges_eV": 4.94, "ceramic_HSE06_gap_on_its_mesh_eV": 9.72, "barrier_range_over_the_middle_atoms_eV": 0.15, "barrier_definition": "The bulk's HSE06 conduction edge, lined up on the electrostatic potential at the slab's middle atoms, less the slab's r²SCAN+rVV10 Fermi level. The range is the span of those atoms' line-ups. That span is between single sites of a thin, relaxed slab, and isn't the mean's error. In 173 test designs the innermost atoms alone moved the mean by at most about 0.25 eV.", "bulk_HSE06_and_r2SCAN_edges_seconds_on_16_CPUs": 21, "crystals": ["KMgF₃ is indexed in Pm-3m, with a = 3.962 Å, as DFT relaxed it. It started from the Crystallography Open Database's entry 9006966, which PET-MAD relaxed first.", "CuPd is indexed in Pm-3m, with a = 2.966 Å, as DFT relaxed it. It started from the Crystallography Open Database's entry 9008813, which PET-MAD relaxed first."], "structure_relaxed_by_PET_MAD": {"cell_angstrom": [[3.962, 3.962, 0.0], [-7.924, 3.962, 0.0], [0.0, 0.0, 30.096]], "elements": ["K", "K", "K", "F", "F", "F", "Mg", "Mg", "Mg", "F", "F", "F", "F", "F", "F", "K", "K", "K", "F", "F", "F", "Mg", "Mg", "Mg", "F", "F", "F", "F", "F", "F", "K", "K", "K", "F", "F", "F", "Mg", "Mg", "Mg", "F", "F", "F", "F", "F", "F", "Pd", "Pd", "Pd", "Pd", "Cu", "Cu", "Cu", "Cu", "Pd", "Pd", "Pd", "Pd", "Cu", "Cu", "Cu", "Cu", "Pd", "Pd", "Pd", "Pd", "Cu", "Cu", "Cu", "Cu", "Pd", "Pd", "Pd", "Pd", "Cu", "Cu", "Cu", "Cu"], "positions_angstrom": [[-3.962, 3.962, 5.567], [-7.924, 3.962, 5.567], [0.0, 3.962, 5.567], [-1.981, 5.943, 5.5], [1.981, 1.981, 5.5], [-1.981, 1.981, 5.5], [-1.981, 5.943, 7.466], [1.981, 1.981, 7.466], [-1.981, 1.981, 7.466], [-3.962, 5.943, 7.494], [0.0, 1.981, 7.494], [-3.962, 1.981, 7.494], [-1.981, 3.962, 7.494], [-5.943, 3.962, 7.494], [1.981, 3.962, 7.494], [-3.962, 3.962, 9.465], [0.0, 0.0, 9.465], [0.0, 3.962, 9.465], [-1.981, 5.943, 9.465], [1.981, 1.981, 9.465], [-1.981, 1.981, 9.465], [-1.978, 5.943, 11.453], [1.983, 1.982, 11.447], [-1.982, 1.985, 11.452], [-3.958, 5.943, 11.468], [-0.002, 1.983, 11.469], [-3.962, 1.982, 11.466], [-1.982, 3.964, 11.467], [-5.942, 3.959, 11.47], [1.98, 3.966, 11.47], [-3.96, 3.964, 13.476], [0.004, -0.002, 13.463], [0.003, 3.961, 13.47], [-1.961, 5.925, 13.466], [1.987, 1.978, 13.434], [-2.005, 2.006, 13.458], [-1.993, 5.961, 15.421], [1.981, 1.982, 15.383], [-1.96, 1.964, 15.409], [-3.968, 5.939, 15.45], [0.007, 1.986, 15.426], [-3.955, 1.984, 15.553], [-1.97, 3.962, 15.551], [-5.938, 3.97, 15.448], [1.968, 3.956, 15.43], [-5.307, 9.33, 18.254], [-8.284, 12.307, 18.21], [-3.307, 11.292, 18.188], [-6.294, 14.278, 18.296], [-2.84, 8.814, 18.152], [-5.796, 11.81, 17.965], [-0.828, 10.825, 18.143], [-3.83, 13.778, 17.967], [-3.812, 7.833, 20.344], [-6.773, 10.795, 20.224], [-1.832, 9.818, 20.316], [-4.811, 12.795, 20.236], [-4.293, 10.331, 20.354], [-7.295, 13.257, 20.374], [-2.345, 12.28, 20.354], [-9.234, 11.319, 20.374], [-5.293, 9.318, 22.499], [-8.265, 12.289, 22.499], [-3.312, 11.298, 22.499], [-6.284, 14.27, 22.499], [-2.817, 8.822, 22.499], [-5.789, 11.794, 22.499], [-0.836, 10.803, 22.499], [-3.808, 13.775, 22.499], [-3.808, 7.832, 24.596], [-6.779, 10.803, 24.596], [-1.827, 9.813, 24.596], [-4.798, 12.784, 24.596], [-4.303, 10.308, 24.596], [-7.275, 13.28, 24.596], [-2.322, 12.289, 24.596], [-9.256, 11.298, 24.596]]}, "structure_relaxed_by_DFT": {"cell_angstrom": [[3.962, 3.962, 0.0], [-7.924, 3.962, 0.0], [0.0, 0.0, 30.096]], "elements": ["K", "K", "K", "F", "F", "F", "Mg", "Mg", "Mg", "F", "F", "F", "F", "F", "F", "K", "K", "K", "F", "F", "F", "Mg", "Mg", "Mg", "F", "F", "F", "F", "F", "F", "K", "K", "K", "F", "F", "F", "Mg", "Mg", "Mg", "F", "F", "F", "F", "F", "F", "Pd", "Pd", "Pd", "Pd", "Cu", "Cu", "Cu", "Cu", "Pd", "Pd", "Pd", "Pd", "Cu", "Cu", "Cu", "Cu", "Pd", "Pd", "Pd", "Pd", "Cu", "Cu", "Cu", "Cu", "Pd", "Pd", "Pd", "Pd", "Cu", "Cu", "Cu", "Cu"], "positions_angstrom": [[-3.962, 3.962, 5.567], [-7.924, 3.962, 5.567], [0.0, 3.962, 5.567], [-1.981, 5.943, 5.5], [1.981, 1.981, 5.5], [-1.981, 1.981, 5.5], [-1.981, 5.943, 7.466], [1.981, 1.981, 7.466], [-1.981, 1.981, 7.466], [-3.962, 5.943, 7.494], [0.0, 1.981, 7.494], [-3.962, 1.981, 7.494], [-1.981, 3.962, 7.494], [-5.943, 3.962, 7.494], [1.981, 3.962, 7.494], [-3.962, 3.962, 9.465], [0.0, 0.0, 9.465], [0.0, 3.962, 9.465], [-1.981, 5.943, 9.465], [1.981, 1.981, 9.465], [-1.981, 1.981, 9.465], [-1.976, 5.939, 11.451], [1.983, 1.98, 11.443], [-1.982, 1.984, 11.449], [-3.956, 5.942, 11.471], [-0.002, 1.981, 11.471], [-3.96, 1.981, 11.463], [-1.979, 3.962, 11.463], [-5.94, 3.957, 11.471], [1.982, 3.965, 11.471], [-3.96, 3.963, 13.475], [0.005, -0.003, 13.464], [0.006, 3.959, 13.472], [-1.946, 5.91, 13.462], [1.988, 1.978, 13.421], [-2.011, 2.014, 13.455], [-1.987, 5.954, 15.42], [1.985, 1.979, 15.369], [-1.961, 1.965, 15.409], [-3.963, 5.937, 15.42], [0.01, 1.98, 15.403], [-3.951, 1.979, 15.566], [-1.965, 3.958, 15.566], [-5.936, 3.966, 15.418], [1.98, 3.954, 15.407], [-5.308, 9.328, 18.211], [-8.29, 12.309, 18.146], [-3.315, 11.297, 18.136], [-6.301, 14.282, 18.247], [-2.844, 8.817, 18.145], [-5.803, 11.81, 18.006], [-0.836, 10.826, 18.14], [-3.831, 13.783, 18.009], [-3.816, 7.835, 20.315], [-6.775, 10.796, 20.229], [-1.837, 9.82, 20.291], [-4.816, 12.798, 20.237], [-4.296, 10.331, 20.305], [-7.302, 13.259, 20.318], [-2.349, 12.28, 20.304], [-9.238, 11.323, 20.318], [-5.295, 9.316, 22.459], [-8.267, 12.288, 22.459], [-3.314, 11.298, 22.459], [-6.286, 14.269, 22.459], [-2.819, 8.821, 22.459], [-5.79, 11.793, 22.459], [-0.838, 10.802, 22.459], [-3.809, 13.774, 22.459], [-3.809, 7.831, 24.556], [-6.781, 10.802, 24.556], [-1.828, 9.812, 24.556], [-4.8, 12.783, 24.556], [-4.305, 10.307, 24.556], [-7.276, 13.278, 24.556], [-2.324, 12.288, 24.556], [-9.257, 11.298, 24.556]]}, "run_times": ["search of a film's placings with PET-MAD (77 atoms): 36 s on 16 vCPUs (AMD EPYC).", "r²SCAN+rVV10 relaxation of a slab, 5 runs (32 to 77 atoms): 42 to 102 s each on 16 vCPUs (AMD EPYC, Intel Xeon).", "r²SCAN+rVV10 levels of a slab (77 atoms): 108 s on 16 vCPUs (Intel Xeon)."]}